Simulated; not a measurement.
{"formula": "Ag2CdSiTe4", "space_group": "I-42m", "property": "Raman spectrum", "method": {"name": "harmonic modes at Γ, from force constants by displacements in r²SCAN+rVV10, and Born charges and Raman tensors by perturbation theory in r²SCAN, with Placzek's formula for a powder's areas at 532 nm and 300 K, off resonance", "program": "The DFT code, with our own scripts for the modes, their symmetries and their areas", "known_error": "In our tests on 40 insulators, half of 110 measured Raman lines were met within 1.4%, and nine in ten within 7%."}, "notes": ["Strongest means of largest area. Widths aren't calculated, and a narrow line may stand taller.", "Stability away from Γ wasn't calculated.", "The values leave out spin–orbit coupling.", "The remaining notes are on the crystal's structure and ground state.", "r²SCAN+rVV10 puts Cu's and Ag's filled d levels too high, so such a compound's gap is typically 0.6 to 1.1 eV too narrow, and can close.", "With spin–orbit coupling a gap in r²SCAN+rVV10 is usually too narrow, so it needn't be nearer the real one than the gap without."], "caution": "Some of these results are doubtful; see the notes after them.", "values": {"lines_allowed_by_symmetry": 14, "strongest_line_cm-1": null, "strongest_line_percent_of_area": null, "strongest_line_efficiency_1e-9_per_cm_per_sr": null, "total_efficiency_1e-9_per_cm_per_sr": null, "lines": [{"frequency_cm-1": 25, "symmetry": "E", "area_percent_of_strongest": null, "kinetic_energy_and_motion": "Te 42%, Ag 29%, Cd 28%"}, {"frequency_cm-1": 35, "symmetry": "B1", "area_percent_of_strongest": null, "kinetic_energy_and_motion": "Ag 68%, Te 32%"}, {"frequency_cm-1": 58, "symmetry": "E", "area_percent_of_strongest": null, "kinetic_energy_and_motion": "Ag 57%, Te 38%"}, {"frequency_cm-1": 60, "symmetry": "B2", "area_percent_of_strongest": null, "kinetic_energy_and_motion": "Cd 53%, Te 37%"}, {"frequency_cm-1": 114, "symmetry": "B2", "area_percent_of_strongest": null, "kinetic_energy_and_motion": "Ag 71%, Te 27%"}, {"frequency_cm-1": 115, "symmetry": "E", "area_percent_of_strongest": null, "kinetic_energy_and_motion": "Ag 36%, Cd 34%, Te 28%"}, {"frequency_cm-1": 125, "symmetry": "A1", "area_percent_of_strongest": null, "kinetic_energy_and_motion": "Te 100%"}, {"frequency_cm-1": 140, "symmetry": "E", "area_percent_of_strongest": null, "kinetic_energy_and_motion": "Te 59%, Cd 24%, Ag 17%"}, {"frequency_cm-1": 141, "symmetry": "E", "area_percent_of_strongest": null, "kinetic_energy_and_motion": "Te 63%, Ag 36%"}, {"frequency_cm-1": 146, "symmetry": "B2", "area_percent_of_strongest": null, "kinetic_energy_and_motion": "Te 67%, Cd 33%"}, {"frequency_cm-1": 150, "symmetry": "A1", "area_percent_of_strongest": null, "kinetic_energy_and_motion": "Te 100%"}, {"frequency_cm-1": 158, "symmetry": "B1", "area_percent_of_strongest": null, "kinetic_energy_and_motion": "Te 68%, Ag 32%"}, {"frequency_cm-1": 324, "symmetry": "E", "area_percent_of_strongest": null, "kinetic_energy_and_motion": "Si 89%; stretches Si–Te"}, {"frequency_cm-1": 352, "symmetry": "B2", "area_percent_of_strongest": null, "kinetic_energy_and_motion": "Si 89%; stretches Si–Te"}], "optical_modes_by_where_symmetry_allows_them": {"Raman": "2A1 + 2B1", "Raman and infrared": "4B2 + 6E", "neither Raman nor infrared": "A2"}, "mean_electronic_permittivity": 9.36}, "structure": {"cell": {"a": 6.269, "c": 12.613}, "sites": [["Ag", "4d", 0, 0.5, 0.25], ["Cd", "2a", 0, 0, 0], ["Si", "2b", 0, 0, 0.5], ["Te", "8i", 0.2276, 0.2276, 0.3785]], "relaxed_in": "r²SCAN+rVV10", "starting_structure": "a calculated one, made by putting other elements into a structure from the Materials Project or the Crystallography Open Database and relaxing it with the learned potential PET-OMat"}, "ground_state": {"method": "r²SCAN+rVV10", "program": "dft", "energy_above_hull_meV_per_atom": 13, "magnetic_order": "none"}, "notes_on_the_results": {"notes": ["In r²SCAN+rVV10 the least direct gap is only 0.66 eV, which is too small for us to rely on a response of third order. So the lines' areas are unsettled, and nothing that rests on them counts as a value.", "Its lines under 50 cm⁻¹ aren't counted among the strongest, in the shares or in the efficiencies. They lie close to the laser's own line, and their areas go nearly as the inverse square of an unsure frequency. As calculated, and in percent of the strongest line above 50 cm⁻¹, those areas are 5 at 25 and 11 at 35 cm⁻¹.", "By the unsettled areas, the line of largest area above 50 cm⁻¹, at 150 cm⁻¹ and of symmetry A1, has an efficiency of 16280 × 10⁻⁹ per cm and steradian, and 63% of the area of all the transverse lines above 50 cm⁻¹. Together, they have 25816 in the same unit.", "With a least direct gap of only 0.66 eV in r²SCAN+rVV10, the Raman strengths are rough, and in our test a gap of 1.2 eV gave ZnO the wrong strongest line. They grow fast as a gap narrows, so any error in the gap shows in them, and a laser of 2.33 eV that is near the real gap, or above it, gives other strengths, by resonance.", "Polar modes are given at their transverse frequencies, with only the Raman area that is scattered within about 15 cm⁻¹ of those. Their longitudinal and oblique waves scatter at other frequencies, up to 359 cm⁻¹, and are left out of the lines, the total and the shares."]}, "run_times": {"this_property": ["r²SCAN+rVV10 finite-difference Γ-point phonons with their ground state (8 atoms, 147 k-points): 67 s on 16 vCPUs (AMD EPYC).", "r²SCAN DFPT permittivity and Born charges with their ground state (8 atoms, 147 k-points, 147-point k-mesh for the density and further k-points of its own for the field's response): 47 s on 16 vCPUs (AMD EPYC).", "r²SCAN DFPT Raman tensors and χ⁽²⁾ with their ground state (8 atoms, 4×4×4 k-mesh, 7×7×7 k-mesh for the density and further k-points of its own for the field's response): 10 min on 16 vCPUs (AMD EPYC).", "Together these used 3.2 vCPU-hours."]}}